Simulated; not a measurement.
{"fragment": "CH3CH2CHCH2", "formula": "C4H8", "face": "Ir(111)", "about": "Part of a network of reactions for the thermal atomic layer deposition of Ir on itself. The slab was cut from the crystal at rev-vdW-DF2's lattice (a = 3.859 Å), and is 11.1 Å thick, with its lowest 67% of atoms held. In rev-vdW-DF2's tests of this slab with Cl, CO and an adatom, a finer k-mesh than the energies' moved an energy of adsorption by up to 0.02 eV (1.0%), a wider cell (where the site was the same) by 0.05 eV (2.3%), and more held layers by 0.06 eV (2.9%), where the percentages are of those energies' mean size.", "method": "Plane-wave PAW DFT. rev-vdW-DF2 made the structures and vibrations, from starts that learned potentials proposed, and r²SCAN+rVV10, optB88-vdW and RPBE are single points on those structures. optB88-vdW is close kin to rev-vdW-DF2, so their agreement shows little, and RPBE has no dispersion, so it binds large fragments too weakly. A star marks what is adsorbed. Each fragment is alone in its cell on a clean face, where a film that grows is crowded and rough. Energies are electronic, with no zero-point energy unless they say so. The slab is Ir96, with its lowest 64 atoms held, in a cell of 1.03 nm² by 30 Å, with a dipole correction. Its k-mesh is 2×2 shifted for structures and 3×3 shifted for energies, which are extrapolated from a Gaussian smearing of 0.2 eV. Each energy had a search for lower electronic states. rev-vdW-DF2's also tested for a magnet, and the other methods have spin only where it found one. Free molecules and solids were relaxed in rev-vdW-DF2 too, in cells and meshes of their own, and each method has one cutoff for them and the slab. Atoms count as bonded within 1.22 times the sum of their covalent radii plus 0.1 Å, and hollows of different stacking aren't told apart. Wavenumbers are with the slab held still, so by the reduced mass the stretch of a bond to one of its atoms is too low, by up to about half where that atom is much the lighter.", "search": "The learned potential PET-MAD relaxed 112 starts, which were made by docking it at random sites. It then tried 64 changes to the lowest. Another learned potential relaxed 144 more starts. DFT relaxed 5 of the proposed structures.", "known_errors": ["Against 9 binding energies of H, O and small molecules on Ru, Rh and Ir, derived from measurements, the mean absolute error was 0.33 eV (29% of the mean size) in rev-vdW-DF2, 0.49 (43%) in r²SCAN+rVV10, 0.33 (29%) in optB88-vdW and 0.29 (25%) in RPBE. In rev-vdW-DF2, all of them were too strong. RPBE's error is mostly that of NH₃ and two alkanes, which it binds too weakly or not at all. In rev-vdW-DF2, 7 differences between them of over 0.2 eV (0.61 on average) were 25% off, and 100% had the right sign. So rev-vdW-DF2 missed our pass mark (0.2 eV and 25%, with differences under 50% off and 85% right in sign). Trends between faces are barely tested. No measured case had a halogen, a precursor or a large ligand, or was on Mo or a compound.", "A random 75 early fragments were searched again, about three times as hard and from another seed. In rev-vdW-DF2 that found a state over 0.1 eV lower (3% of a mean formation energy) in 6 of them, by at most 0.8 eV. The larger ones among them had had about 50 to 65 starts on PET-MAD, where later ones have 112."], "adsorption_energy_eV": {"reaction": "CH3CH2CHCH2(g) → CH3CH2CHCH2*", "rev-vdW-DF2": -1.42, "r²SCAN+rVV10": -1.67, "optB88-vdW": -1.41, "RPBE": -0.35, "range": "1.32 eV, 109% of their mean size (0.26 eV without RPBE)", "signs": "agree"}, "formation_energy_eV": {"reaction": "4 CH4(g) → CH3CH2CHCH2* + 4 H2(g)", "rev-vdW-DF2": 2.05, "r²SCAN+rVV10": 2.22, "optB88-vdW": 2.03, "RPBE": 3.48, "range": "1.45 eV, 59% of their mean size (0.19 eV without RPBE)", "signs": "agree"}, "desorption": {"about": "Whole, by detailed balance with an ideal gas, assuming that every collision sticks with no barrier, on 15 sites a nm². It may react sooner. The adsorbate's atoms vibrate harmonically on a rigid slab, with imaginary modes and those under 50 cm⁻¹ raised to that, which understates the entropy of what is loosely bound.", "°C": [200, 300, 400], "rev-vdW-DF2_zero_point_change_on_adsorbing_eV": 0.03, "free_energy_of_adsorption_at_10_Pa_eV": {"rev-vdW-DF2": [-0.07, 0.2, 0.47], "r²SCAN+rVV10": [-0.33, -0.05, 0.22], "optB88-vdW": [-0.06, 0.21, 0.48]}, "log10_rate_constant_per_s": {"rev-vdW-DF2": [3.2, 5.7, 7.5], "r²SCAN+rVV10": [0.5, 3.5, 5.6], "optB88-vdW": [3.4, 5.9, 7.6], "range": [2.9, 2.4, 2.0]}, "unbound_at_this_structure_or_too_weakly_bound_for_a_rate_in": ["RPBE"]}, "in_rev-vdW-DF2": {"bonded": "C to 1 Ir (×2)", "bonds_to_the_slab_Å": {"C1–Ir(s)": [2.14], "C4–Ir(s)": [2.16]}, "own_bonds_Å": {"C1–C4": 1.5, "C4–C6": 1.52, "C6–C9": 1.53}, "bader_charge_e": -0.09, "bader_charges_e": {"C1": -0.12, "C4": -0.09, "C6": 0.05, "C9": 0.03}, "work_function_eV": {"clean": 5.75, "with_it": 5.15}, "d_band_centre_of_the_bonded_atoms_when_clean_eV": -2.13, "largest_move_of_a_slab_atom_Å": 0.12, "wavenumbers_cm-1": "46 82 95 148 183 225 246 397 477 589 686 766 843 931 962 984 1022 1033 1085 1150 1230 1273 1297 1353 1386 1417 1442 1448 2885 2927 2940 2941 2945 3005 3007 3013", "poses_and_their_eV_above_it_on_the_structures_mesh": [["C to 1 Ir (×2)", 0.0], ["C to 1 Ir (×2)", 0.02], ["C to 1 Ir (×2)", 0.07]], "structure_Å": "C1 0.00 0.00 2.16; H2 0.58 0.83 2.60; H3 -1.01 -0.03 2.58; C4 0.73 -1.31 2.20; H5 0.06 -2.14 2.52; C6 2.01 -1.32 3.02; H7 2.59 -2.23 2.82; H8 2.65 -0.47 2.71; C9 1.70 -1.22 4.53; H10 2.63 -1.22 5.11; H11 1.09 -2.07 4.86; H12 1.15 -0.30 4.76; Ir(s) -0.31 0.54 0.11; Ir(s) 1.05 -1.81 0.12"}, "run_times": ["a search for a fragment's poses with the learned potential PET-MAD (108 atoms): 575 s on 16 vCPUs (AMD EPYC).", "relaxations with a learned potential, and not DFT (108 atoms): 21 s on one shared H100.", "rev-vdW-DF2 relaxation of a slab, 6 runs (96 to 108 atoms): 58 to 519 s each on 16 vCPUs (AMD EPYC, Intel Xeon).", "rev-vdW-DF2 single point on a slab, with a search for lower electronic states, 3 runs (96 to 108 atoms): 37 to 713 s each on 16 vCPUs (AMD EPYC, Intel Xeon).", "r²SCAN+rVV10 single point on a slab, with a search for lower electronic states, 2 runs (96 to 108 atoms): 249 to 276 s each on 16 vCPUs (AMD EPYC).", "optB88-vdW single point on a slab, with a search for lower electronic states, 2 runs (96 to 108 atoms): 70 to 148 s each on 16 vCPUs (AMD EPYC, Intel Xeon).", "RPBE single point on a slab, with a search for lower electronic states, 2 runs (96 to 108 atoms): 52 to 69 s each on 16 vCPUs (AMD EPYC).", "rev-vdW-DF2 force constants of an adsorbate by finite differences in the DFT code, 2 runs (108 atoms): 885 to 1,222 s each on 16 vCPUs (AMD EPYC, Intel Xeon)."]}